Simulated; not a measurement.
{"formula": "Ti6MoFe5", "space_group": "Immm", "property": "magnetic ground state among collinear orders", "method": {"name": "r²SCAN", "program": "dft", "known_error": "On metals of V to Ni other than oxides and halides in our tests, it told rightly whether a magnet has a net moment or is an antiferromagnet in 82 of 96, made strong magnets' net moments 14% too large on average, and gave moments to 13 of 22 that have no magnetic order. Its competing phases and elements may have used any of our builds. Put on one zero, their energies agreed within 0.13 meV per atom in nine of ten, but about one magnetic run in fifty ended in another state."}, "notes": ["The moments are spins alone, and a site's is that within a sphere whose radius is about 0.4 of its atom's shortest bond.", "A label such as Ti1 counts that element's sites, in the structure's order.", "Moments that are too large can reverse the polarisation's sign, as they do in iron.", "r²SCAN puts the magnetic metals Cr, Fe and Co too low in energy beside many of their compounds, so one that has been made can seem unstable, most of all where that element is among its competing phases.", "In our tests r²SCAN made most magnetic metals' net moments too large, a few by over half. A weak moment can be several times too large, and even a large one may not be real."], "caution": "Some of these results are doubtful; see the notes after them.", "structure": {"cell": {"a": 4.247, "b": 6.059, "c": 12.732}, "sites": [["Ti", "4g", 0, 0.2557, 0], ["Ti", "8l", 0, 0.2469, 0.3311], ["Mo", "2b", 0, 0.5, 0.5], ["Fe", "2c", 0.5, 0.5, 0], ["Fe", "4i", 0, 0, 0.1681], ["Fe", "4j", 0.5, 0, 0.3326]], "relaxed_in": "r²SCAN", "starting_structure": "a guess, made by putting other elements into a known structure and scaling its cell"}, "values": {"magnetic_order": "ferrimagnetic", "kind_of_order_is_decided_in_this_method": true, "net_moment_μB_per_formula_unit": 2.24, "magnetisation_T": 0.16, "site_moments_μB": {"Ti1": -0.63, "Ti2": -0.7, "Mo": 0.38, "Fe1": 1.6, "Fe2": 1.68, "Fe3": 1.58}, "spin_polarisation_at_fermi_level_percent": -26, "list_of_orders": [{"order": "the ground state's order (spins opposed in all of the Fe2–Ti2 pairs at 2.56 Å)", "energy_meV_per_magnetic_atom": 0}, {"order": "no moments", "energy_meV_per_magnetic_atom": 36}]}, "ground_state": {"method": "r²SCAN", "program": "dft", "energy_above_hull_meV_per_atom": 52}, "notes_on_the_results": {"notes": ["By their coarse meshes of k-points, the list's energies can be several meV off.", "The polarisation is averaged over about 0.1 eV, and is negative since it favours the minority spin.", "No state is clearly lower than this one, of those found from 85 collinear starts. The list's distances and energies, per Fe, are from rougher runs with fewer k-points, on the structure relaxed from parallel spins. Some spins of a parallel start turned over by themselves, so there is no relaxed parallel state to compare with."]}}